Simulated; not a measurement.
{"formula": "Zn2NiO4", "space_group": "Imma", "property": "magnetic ground state among collinear orders", "method": {"name": "r²SCAN+U (U = 2.4 eV on Ni)", "program": "dft", "known_error": "On oxides and halides with a U in our tests, it told rightly whether a magnet has a net moment or is an antiferromagnet in 158 of 184, missed measured ordered moments by 0.3 μB on average, and gave an order to 10 of 11 that really have none. Its competing phases and elements may have used one too. Put on one zero, their energies agreed within 0.13 meV per atom in nine of ten, but about one magnetic run in fifty ended in another state."}, "notes": ["The moments are spins alone, and a site's is that within a sphere whose radius is about 0.4 of its atom's shortest bond.", "A label such as Zn1 counts that element's sites, in the structure's order.", "The polarisation is averaged over about 0.1 eV.", "Moments that are too large can reverse the polarisation's sign, as they do in iron."], "caution": "Some of these results are doubtful; see the notes after them.", "values": {"magnetic_order": "ferrimagnetic", "kind_of_order_is_decided_in_this_method": true, "net_moment_μB_per_formula_unit": 0.0, "spin_polarisation_at_fermi_level_percent": 88, "list_of_orders": [{"order": "parallel spins on Ni", "energy_meV_per_magnetic_atom": 0}, {"order": "spins opposed in none of the Ni–Ni pairs at 2.91 Å, half at 5.11 Å and none at 5.76 Å", "energy_meV_per_magnetic_atom": 6.4}, {"order": "spins opposed in none of the Ni–Ni pairs at 2.91 Å, all at 5.11 Å and none at 5.76 Å", "energy_meV_per_magnetic_atom": 14.6}, {"order": "spins opposed in half of the Ni–Ni pairs at 2.91 Å, half at 5.11 Å and none at 5.76 Å", "energy_meV_per_magnetic_atom": 21}, {"order": "spins opposed in all of the Ni–Ni pairs at 2.91 Å, all at 5.11 Å and none at 5.76 Å", "energy_meV_per_magnetic_atom": 32}]}, "structure": {"cell": {"a": 5.761, "b": 5.825, "c": 8.444}, "sites": [["Zn", "4c", 0.25, 0.25, 0.25], ["Zn", "4e", 0, 0.25, 0.6411], ["Ni", "4a", 0, 0, 0], ["O", "8h", 0, 0.0148, 0.2214], ["O", "8i", 0.2221, 0.25, 0.9985]], "relaxed_in": "r²SCAN+U (U = 2.4 eV on Ni)", "starting_structure": "a guess, made by putting other elements into another crystal's structure, and relaxing or resizing it with learned potentials"}, "ground_state": {"method": "r²SCAN+U", "program": "dft", "energy_above_hull_meV_per_atom": 75}, "notes_on_the_results": {"notes": ["By their coarse meshes of k-points, the list's energies can be several meV off.", "The sites' moments are cancelled by an opposed spin that is spread over the other atoms and between them.", "This is the lowest state found from 12 collinear starts. The list's distances and energies, per Ni, are from rougher runs with fewer k-points, on the structure relaxed from parallel spins. With the two compared states relaxed and with the full k-points, the best other state of short period whose large spins aren't parallel lies 14.3 meV per Ni higher. An order that turns over less often, as with two layers up and two down, lies closer to parallel spins, at +6.4 meV per Ni in the rougher runs, but isn't counted as the best other state. The list leaves out further states, from +37 up.", "The electrons with a U may settle in several states, and this is the lowest that a search found in this cell. A run that starts from free atoms' orbitals, with high parallel spins, ends instead in another metallic state. Before DFT's relaxation, which may have begun from a structure that a learned potential had relaxed, that lies 3 meV per atom above the lowest state that a search of the orbitals finds.", "The spin of the negative moments has a gap of 1.03 eV, with the Fermi level within 0.05 eV of its lower edge.", "The crystal comes out as a metal with its U, which suits insulators: a U favours moments, and an order of charges or orbitals that would open a gap can be missed."]}}